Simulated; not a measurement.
{"formula": "CoTe2", "space_group": "Pa-3", "property": "relaxed structure and formation energy", "method": {"name": "r²SCAN", "program": "dft", "known_error": "On magnetic metals in our tests, it missed measured formation enthalpies by 0.08 eV per atom and volumes by 2% on average. Its competing phases and elements may have used one too. Put on one zero, their energies agreed within 0.13 meV per atom in nine of ten, but about one magnetic run in fifty ended in another state."}, "notes": ["A learned potential took the relaxation's first steps, and DFT finished it. No distortion of lower symmetry was looked for, except any that an order of spins or orbitals brings, so the crystal may be unstable against one.", "The values with spin–orbit coupling rest on a further run, with no atom moved and the spins started along c. All the others leave it out.", "The hull is built from a list of measured and predicted phases of these elements, in the same method. Most of those were relaxed by a learned potential and then loosely by DFT, which in a few left the potential's cell as it was.", "In our tests the cohesive energies of 22 transition metals missed by 0.4 eV per atom on average, and a compound carries its elements' errors in proportion.", "The states at the Fermi level are averaged over about 0.1 eV.", "The formation energy is relative to ferromagnetic fcc Co (lower in r²SCAN than its usual form) and trigonal Te.", "A real form can lie above another if it is made at high pressure or temperature. DFT can also misrank two forms, as r²SCAN puts rutile above anatase, and hcp Co above bcc.", "r²SCAN can give a metal moments that are too large, or that the real one lacks, and can choose the wrong order."], "values": {"formation_energy_eV_per_atom": -0.145, "energy_above_hull_meV_per_atom": 22, "cohesive_energy_eV_per_atom": 3.23, "band_gap_eV": 0.0, "states_at_fermi_level_per_eV_per_atom": 0.27, "unenhanced_sommerfeld_coefficient_mJ_per_K2_per_mol_of_atoms": 0.63, "density_g_per_cm3": 8.05, "volume_Å3_per_atom": 21.6, "magnetic_order": "ferromagnetic", "kind_of_order_is_decided_in_this_method": true, "net_moment_μB_per_formula_unit": 0.97, "formation_energy_with_spin_orbit_eV_per_atom": -0.137, "band_gap_with_spin_orbit_eV": 0.0, "states_at_fermi_level_with_spin_orbit_per_eV_per_atom": 0.28, "dimensions_of_bonding": 3, "is_polar": false, "nearest_neighbours_Å": {"Co–Te": 2.63}, "neighbours": {"Co": "6 Te at 2.63 Å [CoTe₆ octahedron, angles 84 to 96°]", "Te": "3 Co at 2.63 Å and 1 Te at 2.86 Å"}, "lowest_mixture_of_other_formulas": [{"formula": "Co19Te34", "space_group": "P-1", "share_of_atoms": 0.93, "formation_energy_eV_per_atom": -0.143, "structure_is_from": "the Materials Project"}, {"formula": "Te", "share_of_atoms": 0.07}], "energy_above_that_mixture_meV_per_atom": -12}, "measured": ["Measured on CoTe2 (Pnnm): Sommerfeld coefficient 4.15 mJ/(K² mol of atoms) (below 7 K, from the heat capacity, on a single crystal).", "Measured on CoTe2 (Pnnm): band gap 0 eV (a metal, no gap).", "Measured on CoTe2 (marcasite, Pnnm): cohesive energy 3.1 eV per atom (atomization enthalpy at 298 K, emf cell).", "Measured on CoTe2 (marcasite, Pnnm): density 8 g/cm³ (from X-ray cell).", "Measured on CoTe2 (Pnnm): formation enthalpy -19.5 kcal/mol, or -0.282 eV/atom (measured at 603-723 K, corrected to 298 K with estimated heat capacity change, emf cell).", "Measured on CoTe2 (Pnnm): formation enthalpy -19.5 kcal/mol (measured at 603-723 K, corrected to 298 K with estimated heat capacity change, emf cell).", "Measured on CoTe2 (Pnnm): volume 21.60 Å³/atom (diffraction)."], "structure": {"cell": {"a": 6.376}, "sites": [["Co", "4a", 0, 0, 0], ["Te", "8c", 0.3704, 0.3704, 0.3704]], "relaxed_in": "r²SCAN", "before_relaxation": {"source": "a calculated one from the Materials Project", "space_group": "Pa-3", "cell": {"a": 6.362}, "sites": [["Co", "4a", 0, 0, 0], ["Te", "8c", 0.3704, 0.3704, 0.3704]]}}, "notes_on_the_results": {"notes": ["The crystal lies 22 meV per atom above another structure of this formula, a measured one (COD 1011357) in space group Pnnm. That structure has a formation energy of −0.167 eV per atom and 22.4 Å³ per atom, and is listed with 6 atoms in its primitive cell. On its own mesh of k-points, that structure's gap is zero in r²SCAN (a full calculation may find another magnetic order, and a gap that differs by about 1 eV).", "The relaxed crystal is itself among the listed phases, one from the Materials Project, and the Materials Project or the COD lists a sample in its space group.", "It has no gap, as the valence and conduction bands overlap, by at least 0.68 eV.", "With spin–orbit coupling it has no gap, as the valence and conduction bands, of both spins together, overlap by at least 0.66 eV. Without it there is none, as they overlap by at least 0.68 eV. The two overlaps come from different k-points, so a change in them needn't all be the coupling's."]}, "run_times": {"relaxation_and_ground_state": ["r²SCAN single point, 6 runs (12 atoms): from 11 s (250 k-points, light settings) to 28 s (256 k-points, spin-polarised, light settings) on 4 vCPUs (AMD EPYC), summing to 2.0 min.", "r²SCAN single point, 14 runs (spin-polarised): from 11 s (12 atoms, 432 k-points) to 87 s (48 atoms, 108 k-points) on 16 vCPUs (AMD EPYC), summing to 9.3 min.", "r²SCAN relaxation, 5 runs (spin-polarised): from 17 s (12 atoms, 250 k-points, 6 steps) to 86 s (48 atoms, 32 k-points, 5 steps) on 16 vCPUs (AMD EPYC), summing to 4.3 min.", "r²SCAN single point with band energies, 4 runs (12 atoms, 432 k-points, spin-polarised): from 14 s (bands at 10 k-points) to 31 s (bands at 197 k-points) on 16 vCPUs (AMD EPYC), summing to 83 s.", "r²SCAN single point with density of states (12 atoms, 5×5×5 k-mesh, 10×10×10 k-mesh for the density of states, spin-polarised): 13 s on 16 vCPUs (AMD EPYC).", "r²SCAN+SOC single point with density of states (12 atoms, 5×5×5 k-mesh, 10×10×10 k-mesh for the density of states): 8.6 min on 16 vCPUs (AMD EPYC).", "r²SCAN+SOC single point with band energies (12 atoms, 5×5×5 k-mesh, bands at 14 k-points): 3.2 min on 16 vCPUs (AMD EPYC).", "Together these used 7.3 vCPU-hours."]}}